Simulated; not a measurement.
{"formula": "Ni3V2O8", "space_group": "Cmce", "property": "the elastic constants, and the bulk, shear and Young's moduli", "method": {"name": "small strains, starting from the crystal as relaxed in r²SCAN+rVV10", "program": "our DFT code", "run_in": "r²SCAN+rVV10", "as_run": ["Our DFT code strained the relaxed crystal, in r²SCAN+rVV10."], "in_general": "The cell is strained slightly along each independent direction, its atoms are relaxed, and the elastic constants are read from the stresses, in the ground state's own method and magnetic order. The moduli are Hill's means for a dense polycrystal at 0 K. They say how a perfect crystal gives at first, and nothing of when it yields or breaks. Our DFT code, VASP or ABINIT gives the forces and stresses, and our own scripts fit the constants to them. Outside our DFT code they also relax the atoms, and they correct VASP's stress for its cutoff."}, "notes": ["Our DFT code strained the relaxed crystal, in r²SCAN+rVV10."], "structure": {"cell": {"a": 5.852, "b": 11.333, "c": 8.162}, "sites": [["Ni", "4a", 0, 0, 0], ["Ni", "8e", 0.25, 0.13, 0.25], ["V", "8f", 0, 0.1248, 0.6184], ["O", "8f", 0, -0.0002, 0.246], ["O", "8f", 0, 0.248, 0.2324], ["O", "16g", 0.2374, 0.1191, 0.4977]], "relaxed_in": "r²SCAN+rVV10", "starting_structure": "a measured one from the Crystallography Open Database"}, "values": {"bulk_modulus_in_GPa": 150, "shear_modulus_in_GPa": 73, "Young's_modulus_in_GPa": 187}, "notes_on_the_results": {"notes": ["Elastic constants in GPa (atoms relaxed under strains of about 1%, x along a and y in the plane of a and b, averaged over magnetic domains): C₁₁ = 240, C₁₂ = 103, C₁₃ = 98.7, C₂₂ = 263, C₂₃ = 100, C₃₃ = 247, C₄₄ = 65.4, C₅₅ = 77.3, C₆₆ = 71.6.", "A polycrystal, by Hill's mean: bulk modulus 150 GPa, shear modulus 72.5 GPa, Young's modulus 187 GPa, Poisson's ratio 0.29."]}, "run_times": {"this_calculation": ["Our DFT code, r²SCAN+rVV10 relaxation in a fixed cell for the elastic constants, 9 runs (26 atoms, 72 k-points, spin-polarised): from 34 s to 2.7 min (both of those: 5 steps) on 16 vCPUs, summing to 12 min."]}}